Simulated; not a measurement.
{"formula": "CaPd5Au2", "space_group": "I4/mmm", "property": "Mössbauer parameters", "of": {"nucleus": "197Au"}, "method": {"name": "r²SCAN", "program": "dft", "known_error": "Those of linear gold(I) were 11 to 38% too small, and those of square-planar gold(III) up to 1.9 mm/s off, most of all where the measured one is near zero."}, "notes": ["Spin–orbit coupling is left out, which can move the gradients at and beside Au. In our tests it moved some heavy elements' by next to nothing, and Bi's in Bi₂Se₃ by over half."], "values": {"sites": {"Au": {"isomer_shift_mm_per_s": null, "quadrupole_splitting_mm_per_s": 2.4, "Vzz_1e21_V_per_m2": 22.6, "asymmetry": 0.13, "Vzz_axis": "at right angles to c (towards a neighbouring Ca)"}}}, "structure": {"cell": {"a": 5.784, "c": 7.867}, "sites": [["Ca", "2a", 0, 0, 0], ["Pd", "2b", 0, 0, 0.5], ["Pd", "8f", 0.25, 0.25, 0.25], ["Au", "4c", 0, 0.5, 0]], "relaxed_in": "r²SCAN", "starting_structure": "a guess, made by putting other elements into another crystal's structure, and relaxing or resizing it with learned potentials"}, "ground_state": {"method": "r²SCAN", "program": "dft", "energy_above_hull_meV_per_atom": 0, "magnetic_order": "none"}, "notes_on_the_results": {"notes": ["The parameters are for atoms at rest. Velocities are for the γ ray of 77.3 keV. The splitting has the sign of eQVzz, for the ground level's tabulated quadrupole moment Q of +547 mb (Stone, IAEA, INDC(NDS)-0833, 2021).", "At Au the isomer shift comes out as +2.09 mm/s.", "By Löwdin's projections in the DFT code, Au's d orbitals hold 9.70 electrons, and dxy + dx²−y² − (dxz + dyz)/2 − dz² is +0.02, with z along the axis of Vzz. These counts move charge from anions to cations, so they compare only between sites with like neighbours, and to about 0.03 electron. A positive imbalance makes Vzz more positive, but uneven p orbitals, which aren't counted, often outweigh it.", "The isomer shift is against a source in Pt, from the density at the nucleus by a straight line that is fitted to the measured shifts of 12 sites. It misses those by nearly a fifth of their range, so the shift isn't given as a value."]}, "run_times": {"this_property": ["r²SCAN single point with electric field gradients (8 atoms, 15×15×15 k-mesh): 42 s on 4 vCPUs (Intel Xeon).", "r²SCAN single point with electric field gradients on a coarser k-mesh as a check (8 atoms, 11×11×11 k-mesh): 36 s on 4 vCPUs (Intel Xeon).", "r²SCAN single point (8 atoms, 9×9×9 k-mesh): 20 s on 4 vCPUs (AMD EPYC).", "Together these used 6.5 vCPU-minutes."]}}